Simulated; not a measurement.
{"material": "amorphous SiO₂/largely crystalline HfO₂ with an oxide layer of 75% Ba and 25% Sr", "family": "dipole layers between amorphous silica and largely crystalline hafnia", "design": {"dopant": "Sr", "codopant": "Ba", "share": 75}, "added_cations_1e14_per_cm2": {"Ba": 5.44, "Sr": 1.81}, "method": "Learned potentials made this structure. NEP89 quenched the two films, and PET-MAD relaxed them, and then, with every mass set to 25 u, melted the middle of the stack at 5000 K, held it at 3200 K for 4.5 ps, cooled it to 1400 K in 9 ps and then to 100 K, and relaxed it. r²SCAN at 500 eV (PAW, Γ point, dipole correction) then relaxed it for up to 12 steps, towards 0.12 eV/Å. Atoms tagged 0 stayed where the potentials put them, and those tagged 2 moved as one body. The undoped stacks' and crystalline oxides' values were calculated beforehand in the DFT code, with the same PAW files. A threshold shift is the vacuum step of a blank, which is the same stack with a layer of HfO₂, less this stack's.", "check_against_measurements": "This method missed its check: for six elements, differences between mean shifts were 0.32 V off, where 0.25 was allowed and predicting no change gives 0.44. That supports a large change's direction, and not its size. The other quantities are unchecked. No measured shift was compared for Ba. Measured with Sr alone, in other stacks: the most negative of five caps of unknown dose (Kirsch et al., Applied Physics Letters, 2008), whose shifts were 0.25 to 0.6 V in size (Sivasubramani et al., VLSI Symposium 2007).", "limits": "There is no silicon channel, gate metal or fixed charge, and the layer was put at the interface by hand. The potentials have no explicit long-range electrostatics. PET-MAD's energies favour large dipoles more than r²SCAN's do, so it probably exaggerates differences between layers. The slab's free faces can set its gap. The melt's height is fixed by an assumed volume for each oxide, which the added thickness mostly repeats.", "note": "This is one small glass. Its step scatters from glass to glass by 0.6 to 1.2 V, depending on the layer, so only the mean of many is a prediction. A state's shares are as the DFT code divides it among the atoms, and another division would give other shares.", "zero_of_the_shifts": "The blank only adds HfO₂ to HfO₂, which should shift nothing, yet its vacuum step lies 0.26 ± 0.05 V from that of the stack with no layer, for an unknown cause. So the zero of these shifts is unsure by about that much, and those from the blank were mostly more negative than the measured ones.", "threshold_shift_of_all_cells_V": {"mean": -1.369, "standard_error": 0.078, "cells": 128, "mean_from_the_stack_with_no_layer": -1.104}, "r2SCAN": {"vacuum_step_hafnia_less_silica_eV": -0.917, "slab_gap_eV": 3.448, "highest_filled_state_shares": {"O": 0.92, "Si": 0.0, "Hf": 0.0, "Ba": 0.06, "Sr": 0.01}, "lowest_empty_state_shares": {"O": 0.41, "Si": 0.0, "Hf": 0.57, "Ba": 0.01, "Sr": 0.01}, "threshold_shift_V": -0.422, "largest_force_left_eV_per_angstrom": 0.087, "dopants": {"Ba": {"effective_coordination_number": 5.43, "oxygen_bond_angstrom": 2.709, "share_of_its_oxygens_on_Si": 0.68, "share_of_its_oxygens_on_Hf": 0.44}, "Sr": {"effective_coordination_number": 4.43, "oxygen_bond_angstrom": 2.479, "share_of_its_oxygens_on_Si": 0.88, "share_of_its_oxygens_on_Hf": 0.0}}, "Si_O_Si_bridges": 41, "oxygens_on_one_Si": 14, "O_O_bonds": 0}, "structure_from_the_learned_potentials": {"cell_angstrom": [10.5, 10.5, 30.0], "elements": "O Si O O O O Si O O O Si O O O Si O O Si O Si O Si O O O Si O Si Si O Si Si O O O O Si O O O O O Si O O O O O Si Si Si Si O O O O O O O O Si O O Si Si Si O O Si O Si O Hf O O O Hf Hf Hf O O O Hf Hf O O O Hf Hf O O Hf O O O O Hf O O Hf Hf Hf O O O O O O Hf O Hf O O O O O Hf O Hf Hf O Hf O Hf O O O O O O Hf O Hf O O O O O Hf Hf O O O O Ba O Ba Sr O Sr Ba O O O Ba O O Ba Ba O", "tags": "1010111101100101101110101000101111011100001000010010101001000001011011002222222111221221121211111221122211222111212121212121212122112212121112111111111111111111", "positions_angstrom": [[9.958, 3.81, 15.465], [9.276, 6.598, 8.96], [1.146, 9.874, 9.849], [2.996, 5.014, 5.242], [7.271, 3.886, 15.648], [1.556, 8.473, 15.421], [0.554, 2.652, 15.771], [8.916, 10.222, 10.135], [1.563, 6.036, 6.973], [8.54, 6.3, 10.368], [10.382, 10.405, 10.781], [9.256, 2.443, 7.527], [2.486, 1.594, 8.967], [0.22, 9.505, 17.379], [8.118, 1.306, 7.416], [6.413, 10.387, 11.07], [2.958, 5.171, 14.114], [5.619, 5.34, 8.514], [2.852, 0.78, 11.338], [2.51, 0.242, 9.833], [7.97, 1.921, 11.298], [3.418, 9.474, 7.496], [0.515, 1.289, 14.948], [8.483, 7.932, 8.441], [2.947, 2.461, 13.357], [4.455, 5.193, 5.945], [5.246, 6.572, 5.583], [1.819, 4.564, 6.31], [3.181, 2.446, 11.697], [4.248, 5.209, 7.603], [5.755, 3.854, 16.319], [0.568, 3.063, 10.383], [2.116, 3.245, 15.712], [9.864, 3.852, 11.164], [0.328, 7.123, 8.906], [6.783, 7.085, 12.077], [0.196, 8.262, 16.293], [1.997, 3.364, 11.065], [0.644, 3.569, 8.814], [4.739, 2.2, 7.66], [10.146, 8.079, 6.532], [4.772, 8.794, 6.921], [8.484, 3.337, 11.856], [6.522, 4.073, 7.994], [7.016, 1.912, 6.382], [3.622, 9.763, 9.099], [6.17, 6.789, 8.041], [4.672, 2.75, 11.4], [5.922, 2.996, 6.903], [5.887, 7.631, 6.668], [7.572, 0.654, 10.316], [8.675, 8.676, 7.016], [5.735, 2.624, 17.344], [8.685, 10.321, 7.064], [0.198, 1.519, 10.703], [0.257, 4.085, 6.207], [2.465, 3.141, 6.831], [8.577, 5.769, 14.344], [2.119, 8.528, 7.35], [7.323, 1.287, 8.831], [10.026, 3.853, 7.66], [3.101, 0.407, 6.764], [5.366, 3.873, 5.643], [7.065, 5.903, 11.064], [0.922, 7.451, 7.412], [8.589, 4.231, 14.689], [7.353, 4.452, 11.695], [9.201, 5.213, 8.061], [3.158, 3.662, 14.482], [5.749, 5.579, 10.104], [3.167, 1.871, 7.511], [7.318, 8.254, 6.178], [9.752, 2.428, 23.228], [8.397, 9.431, 24.688], [3.147, 5.927, 24.698], [8.397, 5.927, 24.69], [9.765, 5.926, 23.221], [7.096, 4.175, 24.327], [9.765, 9.428, 23.22], [9.317, 5.924, 21.029], [4.237, 0.576, 18.988], [6.545, 9.032, 17.499], [1.85, 7.677, 24.328], [7.102, 7.678, 24.319], [1.669, 5.988, 20.835], [8.339, 0.691, 22.738], [5.947, 2.429, 24.756], [0.309, 2.516, 19.286], [8.218, 7.775, 20.67], [3.089, 4.17, 22.747], [1.432, 4.331, 18.964], [1.842, 0.679, 24.335], [9.455, 4.228, 19.05], [4.268, 9.407, 21.048], [7.01, 2.396, 20.903], [6.829, 6.925, 19.57], [5.625, 9.46, 19.138], [0.695, 2.428, 24.758], [5.618, 4.175, 22.943], [5.555, 2.446, 19.397], [2.768, 4.212, 20.604], [4.513, 5.928, 23.226], [0.369, 4.175, 22.945], [5.957, 5.933, 24.748], [0.32, 2.226, 17.309], [9.532, 2.47, 21.041], [3.101, 7.68, 22.744], [5.617, 0.682, 22.944], [4.501, 2.429, 23.235], [1.743, 2.471, 20.772], [2.936, 0.661, 20.619], [4.275, 5.927, 21.005], [5.958, 9.426, 24.749], [4.691, 3.436, 15.113], [5.628, 7.679, 22.932], [9.51, 9.466, 21.106], [7.096, 0.68, 24.327], [6.994, 9.407, 20.663], [4.512, 9.429, 23.227], [0.326, 9.473, 19.441], [3.138, 2.43, 24.716], [2.925, 7.741, 20.595], [8.34, 4.168, 22.739], [8.237, 4.07, 20.619], [0.706, 5.931, 24.752], [1.548, 0.663, 19.096], [3.146, 9.43, 24.7], [4.269, 2.358, 21.063], [0.369, 0.682, 22.944], [3.088, 0.691, 22.749], [5.231, 5.8, 19.141], [9.464, 7.766, 19.142], [1.844, 4.175, 24.334], [8.389, 2.429, 24.707], [4.261, 7.671, 18.941], [0.38, 7.678, 22.935], [9.487, 0.706, 19.169], [8.352, 7.68, 22.734], [8.095, 0.691, 20.617], [0.294, 6.042, 19.268], [1.757, 9.443, 20.923], [0.705, 9.425, 24.751], [4.083, 4.076, 19.096], [6.771, 0.783, 19.027], [2.594, 0.364, 16.813], [8.539, 3.124, 13.468], [4.758, 8.608, 11.74], [1.824, 10.322, 13.583], [9.306, 8.485, 15.456], [8.956, 7.777, 13.081], [7.878, 6.792, 16.88], [4.229, 10.021, 13.654], [10.45, 9.654, 12.184], [5.429, 5.33, 17.005], [2.736, 6.306, 16.294], [1.538, 7.744, 19.076], [6.617, 4.32, 19.452], [5.795, 1.445, 13.214], [8.429, 0.366, 16.832], [0.191, 6.75, 17.038]]}, "structure_after_r2SCAN": {"cell_angstrom": [10.5, 10.5, 30.0], "elements": "O Si O O O O Si O O O Si O O O Si O O Si O Si O Si O O O Si O Si Si O Si Si O O O O Si O O O O O Si O O O O O Si Si Si Si O O O O O O O O Si O O Si Si Si O O Si O Si O Hf O O O Hf Hf Hf O O O Hf Hf O O O Hf Hf O O Hf O O O O Hf O O Hf Hf Hf O O O O O O Hf O Hf O O O O O Hf O Hf Hf O Hf O Hf O O O O O O Hf O Hf O O O O O Hf Hf O O O O Ba O Ba Sr O Sr Ba O O O Ba O O Ba Ba O", "tags": "1010111101100101101110101000101111011100001000010010101001000001011011002222222111221221121211111221122211222111212121212121212122112212121112111111111111111111", "positions_angstrom": [[10.27, 3.683, 15.407], [9.276, 6.598, 8.96], [1.205, 9.863, 9.917], [2.996, 5.014, 5.242], [7.631, 3.824, 15.662], [2.013, 8.431, 15.368], [0.981, 2.654, 15.719], [9.014, 10.265, 10.07], [1.563, 6.036, 6.973], [8.563, 6.289, 10.371], [10.436, 10.434, 10.81], [9.256, 2.443, 7.527], [2.486, 1.594, 8.967], [0.7, 9.448, 17.325], [8.118, 1.306, 7.416], [6.536, 10.352, 11.076], [3.428, 5.304, 14.024], [5.619, 5.34, 8.514], [2.934, 0.814, 11.339], [2.55, 0.256, 9.857], [8.071, 1.924, 11.258], [3.418, 9.474, 7.496], [0.995, 1.282, 14.91], [8.483, 7.932, 8.441], [3.292, 2.606, 13.259], [4.455, 5.193, 5.945], [5.246, 6.572, 5.583], [1.819, 4.564, 6.31], [3.342, 2.485, 11.596], [4.248, 5.209, 7.603], [6.109, 3.803, 16.289], [0.653, 3.076, 10.383], [2.461, 3.397, 15.595], [9.956, 3.882, 11.151], [0.328, 7.123, 8.906], [6.868, 7.02, 12.144], [0.659, 8.201, 16.243], [2.097, 3.387, 11.035], [0.644, 3.569, 8.814], [4.739, 2.2, 7.66], [10.146, 8.079, 6.532], [4.772, 8.794, 6.921], [8.596, 3.326, 11.841], [6.522, 4.073, 7.994], [7.016, 1.912, 6.382], [3.622, 9.763, 9.099], [6.17, 6.789, 8.041], [4.808, 2.697, 11.133], [5.922, 2.996, 6.903], [5.887, 7.631, 6.668], [7.651, 0.653, 10.296], [8.675, 8.676, 7.016], [6.05, 2.546, 17.277], [8.685, 10.321, 7.064], [0.287, 1.538, 10.732], [0.257, 4.085, 6.207], [2.465, 3.141, 6.831], [8.92, 5.674, 14.299], [2.119, 8.528, 7.35], [7.323, 1.287, 8.831], [10.026, 3.853, 7.66], [3.101, 0.407, 6.764], [5.366, 3.873, 5.643], [7.111, 5.86, 11.091], [0.922, 7.451, 7.412], [8.904, 4.138, 14.66], [7.426, 4.411, 11.718], [9.201, 5.213, 8.061], [3.531, 3.784, 14.389], [5.797, 5.572, 10.111], [3.167, 1.871, 7.511], [7.318, 8.254, 6.178], [10.299, 2.373, 23.185], [8.944, 9.377, 24.646], [3.694, 5.873, 24.656], [8.944, 5.872, 24.647], [10.312, 5.872, 23.179], [7.643, 4.12, 24.285], [10.312, 9.374, 23.177], [9.876, 5.866, 20.986], [4.742, 0.507, 18.938], [7.057, 8.928, 17.474], [2.397, 7.622, 24.286], [7.649, 7.623, 24.277], [2.196, 5.946, 20.81], [8.886, 0.637, 22.696], [6.494, 2.375, 24.714], [0.837, 2.451, 19.256], [8.755, 7.716, 20.634], [3.636, 4.115, 22.705], [1.95, 4.273, 18.956], [2.39, 0.625, 24.293], [9.966, 4.171, 19.002], [4.813, 9.351, 21.003], [7.54, 2.341, 20.852], [7.374, 6.793, 19.596], [6.139, 9.418, 19.104], [1.242, 2.373, 24.715], [6.165, 4.12, 22.901], [6.064, 2.387, 19.354], [3.284, 4.159, 20.585], [5.06, 5.873, 23.183], [0.916, 4.12, 22.902], [6.504, 5.878, 24.705], [0.862, 2.214, 17.263], [10.059, 2.424, 20.992], [3.648, 7.625, 22.701], [6.164, 0.627, 22.901], [5.048, 2.374, 23.192], [2.271, 2.406, 20.741], [3.462, 0.602, 20.574], [4.803, 5.869, 20.975], [6.505, 9.371, 24.707], [5.042, 3.468, 15.058], [6.175, 7.624, 22.889], [10.052, 9.416, 21.06], [7.643, 0.626, 24.284], [7.539, 9.348, 20.59], [5.059, 9.375, 23.185], [0.85, 9.416, 19.389], [3.686, 2.376, 24.674], [3.461, 7.686, 20.552], [8.887, 4.114, 22.697], [8.756, 4.018, 20.567], [1.253, 5.876, 24.71], [2.059, 0.613, 19.052], [3.693, 9.376, 24.657], [4.806, 2.285, 21.02], [0.916, 0.627, 22.902], [3.635, 0.637, 22.706], [5.749, 5.73, 19.119], [9.982, 7.713, 19.097], [2.391, 4.12, 24.292], [8.936, 2.375, 24.665], [4.799, 7.608, 18.909], [0.927, 7.624, 22.892], [10.005, 0.653, 19.112], [8.899, 7.625, 22.692], [8.624, 0.638, 20.567], [0.816, 5.98, 19.256], [2.292, 9.384, 20.869], [1.252, 9.37, 24.708], [4.592, 4.017, 19.09], [7.288, 0.736, 18.969], [3.061, 0.389, 16.728], [8.741, 3.051, 13.435], [4.901, 8.571, 11.766], [2.003, 10.188, 13.535], [9.763, 8.414, 15.412], [9.133, 7.694, 13.068], [8.381, 6.681, 16.877], [4.43, 10.046, 13.646], [10.458, 9.694, 12.218], [5.845, 5.277, 16.988], [3.249, 6.351, 16.3], [2.071, 7.68, 19.028], [7.137, 4.231, 19.364], [5.923, 1.478, 13.126], [8.91, 0.285, 16.772], [0.681, 6.702, 16.985]]}, "run_times": ["melt and quench of 2 cells with the learned potential PET-MAD, 64 runs (160 atoms): 3,698 to 8,943 s each on 4 vCPUs (AMD EPYC, Intel Xeon).", "r²SCAN relaxation, 128 runs (160 atoms): 133 to 767 s each on 16 vCPUs (AMD EPYC, Intel Xeon).", "HSE06 single point, 4 runs (160 atoms): 456 to 1,087 s each on 16 vCPUs (AMD EPYC, Intel Xeon)."]}